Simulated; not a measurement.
{"formula": "Zr3Ru", "space_group": "P4/mmm", "property": "optical response and colour of a metal", "method": {"name": "r²SCAN", "program": "dft", "known_error": "In our tests on 21 metals, its reflectance near 633 nm missed the measured one by 4 percentage points in the median, but by 19 to 28 in copper, TiN and AuAl₂, and in an earlier test by 38 in VN."}, "notes": ["The spectrum is that of independent particles, without local fields or spin–orbit coupling. The free electrons' damping isn't calculated, but taken as 0.1 eV. The transitions between bands are smeared by 0.1 eV, and their lifetimes, which would smooth peaks and dips, are left out.", "A reflectance is a flat surface's at normal incidence, and the colour is that of its mirror reflection in daylight. They and ε are means over polarisations. The film is free-standing and has that mean ε, and the sunlight is AM1.5G. The sphere is far smaller than the wavelength, and a value for a range is a mean over photon energy.", "The lowest plasmon is taken as the first energy at which ε₁ rises through zero with an ε₂ under 2, or under 5 if that zero is sharp. The strongest peak of energy loss can lie far higher. Over 8 eV ε₁ often grazes zero, so the plasmon can be many eV wide, and another zero could have counted. Its energy hasn't been tested against measurement."], "values": {"unscreened_plasma_energy_of_free_electrons_eV": 4.75, "least_unscreened_plasma_energy_over_polarisations_eV": 3.93, "polarisation_of_plasmon_and_onset": "across c", "lowest_plasmon_eV": 10.2, "interband_onset_eV": null, "reflectance_percent": {"450 nm": 55, "550 nm": 55, "633 nm": 55, "650 nm": 54}, "permittivity_at_633_nm": {"ε1": 3.3, "ε2": 24}, "interband_ε2": {"0.5 eV": 72, "0.75 eV": 55, "1 eV": 34, "1.25 eV": 26, "1.5 eV": 23, "2 eV": 24, "3 eV": 17, "5 eV": 10}, "colour_CIELAB": {"L*": 79, "a*": 0, "b*": 0, "C*": 0}, "sunlight_absorbed_by_an_opaque_piece_percent": 40, "daylight_through_a_10_nm_film_percent": 19, "width_of_hyperbolic_range_eV": 0.0, "absorption_of_a_small_sphere_in_water_um2_per_um3": {"400 to 700 nm": 12, "700 to 1350 nm": 5.2}, "mean_interband_ε2_from_800_to_2500_nm": 40}, "structure": {"cell": {"a": 3.281, "c": 7.477}, "sites": [["Zr", "1a", 0, 0, 0], ["Zr", "2h", 0.5, 0.5, 0.2846], ["Ru", "1b", 0, 0, 0.5]], "relaxed_in": "r²SCAN", "starting_structure": "a calculated one from the Alexandria database"}, "ground_state": {"method": "r²SCAN", "program": "dft", "energy_above_hull_meV_per_atom": 43, "magnetic_order": "none"}, "notes_on_the_results": {"notes": ["The free electrons' plasma energy is 4.75 eV (5.1 across c and 3.9 along c). The plasmon is given for light polarised across c, where the crystal conducts best. That polarisation's ε₁ first rises through zero at 1.53 eV, but with an ε₂ of 24 that is too damped to count as a plasmon. The lowest zero that is sharp, or has little loss, is the plasmon at 10.20 eV.", "For light polarised across c, the ε₂ of the transitions between bands is already over 1 at 0.3 eV, the lowest energy that is looked at, so no onset is given. A clear window, in which it stays under 1 just above the plasmon, is looked for only where the plasmon lies under 5 eV.", "At 633 nm, depending on the polarisation, it reflects 56% across c and 52% along c, a contrast of 4 points.", "The absorption of a small sphere of it in water has no strong, clear peak between 0.5 and 5 eV, but rises to 51 μm² per μm³ by 5 eV. The sphere's plasmon needs ε₁ near −3.5 and a small ε₂.", "From 2.35 eV to 3.22 eV, ε₁ is negative for one polarisation and positive for another, and that is the widest of several such stretches. But to count as hyperbolic it has to be larger in size than ε₂ in both, and no such range is 0.05 eV wide. Within that stretch it comes nearest at 3.08 eV, where ε is −2.3 + 16i across c and 1.7 + 19i along c."]}, "run_times": {"this_property": ["r²SCAN single point with independent-particle optics (4 atoms, 726 k-points, 363-point k-mesh for the optics, 71 bands, k·p interpolation between the k-points): 39 s on 4 vCPUs (Intel Xeon)."]}}